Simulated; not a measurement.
{"formula": "SrLa3Te4", "space_group": "Cmmm", "property": "relaxed structure and formation energy", "method": {"name": "r²SCAN+rVV10", "program": "dft"}, "notes": ["A learned potential took the relaxation's first steps, and DFT finished it. No distortion of lower symmetry was looked for, except any that an order of spins or orbitals brings, so the crystal may be unstable against one.", "The values with spin–orbit coupling rest on a further run, with no atom moved. All the others leave it out.", "The hull is built from a list of measured and predicted phases of these elements, in the same method. Most of those were relaxed by a learned potential and then loosely by DFT, which in a few left the potential's cell as it was.", "The states at the Fermi level are averaged over about 0.1 eV.", "A label such as La1 counts that element's sites, in the structure's order.", "The formation energy is relative to fcc Sr (ferromagnetic in r²SCAN+rVV10, unlike the real metal; the moments lower that metal by about 8 meV per Sr atom), double hcp La and trigonal Te.", "Our list of phases has no other structure of this formula, so none was compared."], "structure": {"cell": {"a": 9.214, "b": 12.999, "c": 4.58}, "sites": [["Sr", "2a", 0, 0, 0], ["La", "2b", 0.5, 0, 0], ["La", "4f", 0.25, 0.25, 0.5], ["Te", "4h", 0.251, 0, 0.5], ["Te", "4i", 0, 0.2504, 0]], "relaxed_in": "r²SCAN+rVV10", "before_relaxation": {"source": "a calculated one from the Alexandria database", "space_group": "Cmmm", "cell": {"a": 9.272, "b": 13.043, "c": 4.591}, "sites": [["Sr", "2a", 0, 0, 0], ["La", "2b", 0.5, 0, 0], ["La", "4f", 0.25, 0.25, 0.5], ["Te", "4h", 0.2522, 0, 0.5], ["Te", "4i", 0, 0.2507, 0]]}}, "values": {"formation_energy_eV_per_atom": -1.865, "energy_above_hull_meV_per_atom": 26, "cohesive_energy_eV_per_atom": 4.95, "band_gap_eV": 0.0, "states_at_fermi_level_per_eV_per_atom": 0.56, "unenhanced_sommerfeld_coefficient_mJ_per_K2_per_mol_of_atoms": 1.31, "density_g_per_cm3": 6.14, "volume_Å3_per_atom": 34.28, "magnetic_order": "none", "formation_energy_with_spin_orbit_eV_per_atom": -1.858, "band_gap_with_spin_orbit_eV": 0.0, "states_at_fermi_level_with_spin_orbit_per_eV_per_atom": 0.56, "dimensions_of_bonding": 3, "is_polar": false, "nearest_neighbours_Å": {"La–Te": 3.24, "Sr–Te": 3.25}, "neighbours": {"Sr": "6 Te (4 at 3.25 and 2 at 3.26 Å) [SrTe₆ octahedron]", "La1": "6 Te at 3.24 Å [LaTe₆ octahedron]", "La2": "6 Te at 3.25 Å [LaTe₆ octahedron]", "Te1": "4 La (2 at 3.24 and 2 at 3.25 Å) and 2 Sr at 3.25 Å", "Te2": "5 La (1 at 3.24 and 4 at 3.25 Å) and 1 Sr at 3.26 Å"}, "lowest_mixture_of_other_formulas": [{"formula": "LaTe", "space_group": "Fm-3m", "share_of_atoms": 0.75, "formation_energy_eV_per_atom": -1.842, "structure_is_from": "the Materials Project"}, {"formula": "SrTe", "space_group": "Fm-3m", "share_of_atoms": 0.25, "formation_energy_eV_per_atom": -2.04, "structure_is_from": "the Materials Project"}], "energy_above_that_mixture_meV_per_atom": 26}, "notes_on_the_results": {"notes": ["Through its 6 Te, Sr shares edges with 2 Sr and 10 La, and corners with 6 La. Through its 6 Te, La1 shares edges with 2 Sr and 10 La, and corners with 6 Sr. Through its 6 Te, La2 shares edges with 4 Sr and 8 La, and corners with 6 La (La–Te–La 180°).", "The relaxed crystal is itself among the listed phases, one from Alexandria.", "No lower state came from starting with parallel or opposed spins."], "on_the_method": {"known_error": "On compounds with a large volume per atom in our tests, it missed measured formation enthalpies by 0.06 eV per atom and volumes by 1.7% on average. Its competing phases and elements may have used any of our builds. Put on one zero, their energies agreed within 0.13 meV per atom in nine of ten, but about one magnetic run in fifty ended in another state."}}, "run_times": {"relaxation_and_ground_state": ["The learned potential PET-MAD, first guess at the structure, which DFT may not use (8 atoms): 18 s on 4 vCPUs (AMD EPYC).", "r²SCAN+rVV10 single point, 13 runs: from 8 s (8 atoms, 120 k-points, light settings) to 66 s (16 atoms, 60 k-points, spin-polarised, light settings) on 4 vCPUs, summing to 4.6 min.", "r²SCAN+rVV10 relaxation (8 atoms, 128 k-points, 4 steps): 21 s on 4 vCPUs (Intel Xeon 6975P-C).", "r²SCAN+rVV10 single point with band energies (8 atoms, 180 k-points, bands at 150 k-points): 3 s on one H100 GPU.", "r²SCAN+rVV10 single point with density of states (8 atoms, 105 k-points, 840-point k-mesh for the density of states): 31 s on 4 vCPUs (Intel Xeon Platinum 8375C).", "r²SCAN+rVV10+SOC single point with density of states (8 atoms, 105 k-points, 840-point k-mesh for the density of states): 40 s on 16 vCPUs (AMD EPYC).", "Together these used 34 vCPU-minutes and 3 s of an H100."]}}